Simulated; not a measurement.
{"film": "amorphous MgAl₂O₄", "guest": "V", "method": "Plane-wave PAW DFT in our DFT code, at Γ, in fixed periodic cells with one added atom of the guest. Many starts were proposed by a learned potential, and r²SCAN found every structure here, with a cutoff of 330 eV, coarse grids and a held total spin. Energies are single points at those structures, with a free spin and the program's search for lower electronic states, in r²SCAN, r²SCAN+rVV10 and PBEsol at 570 eV, and in HSE06 and DD-PBE0 at 510 eV. (The cutoffs are smooth, and the program's warnings quote their upper ends, 10% higher.) Another method may prefer another site, spin or path than r²SCAN's. DD-PBE0 is PBE0 with 1/ε∞ of exact exchange, here 0.36. A full shell with a wide gap was tested for a magnetic state only in r²SCAN. There is no spin–orbit coupling, and no thermal or zero-point term. A cell's highest filled and lowest empty Kohn–Sham levels are given where they lie at the guest, shifted for its images, which can put them outside the gap.", "cells": "The film is modelled by 6 periodic cells, with no surface, which were chosen from 8 for a low energy and a wide gap. First the learned potential PET-MAD-S 1.6 quenched them from the melt at a median rate of about 60 K/ps, with springs to keep hot anions from pairing. r²SCAN, in an earlier build of our DFT code, then aged each by keeping whichever of over 100 local disturbances lowered it, and r²SCAN+rVV10 relaxed it to zero stress. This record uses 2 of them.", "check_against_measurements": "We found no measured energy of solution or charge level to check these against. Ten ions' bonds in silica, two silicate glasses and As₂Se₃ were a mean of 3.7% from those in X-ray absorption, and mostly too long, which missed our mark of 3%. The measured ions have compensating charges nearby, which these lack, and six are in a glass of another composition.", "known_errors": "Cells scatter by a median 0.14 eV, and in 10 trials another seed's first search moved the stablest energy by a mean of 0.15 eV (each about 6% of a typical one), and at worst by 0.65 eV. In cells four times as large, 9 energies at charge +1 moved by a mean of 0.02 eV (about 1%), 16 at +2 by 0.10 eV (2%), and 10 at higher charges by 0.25 eV (5%), and at worst by 0.53 eV. About a tenth of charged sites have a potential that is centred away from the guest, and can be further off. VASP's r²SCAN, at the same structures, differed from 21 energies of solution by a mean of 0.04 eV (1.5%). A search twice as hard found a site over 0.1 eV lower for 16 of 81 charges, and ended that much higher for 3. Real films have rarer and deeper sites, and other defects, than a few small cells do, and their density may differ.", "film_alone": {"atoms_in_a_cell": {"Al": 30, "Mg": 15, "O": 60}, "density_g_per_cm3": 3.11, "r²SCAN_permittivity_at_Γ_as_a_median_of_three_cells": {"static": 8.49, "optical": 2.79}, "gap_at_Γ_eV": {"r²SCAN": 4.29, "r²SCAN+rVV10": 4.22, "PBEsol": 3.54, "HSE06": 5.33, "DD-PBE0": 7.17}}, "definitions": "An energy of solution is that of moving one atom from its own crystal (bcc V, relaxed in each semilocal method on a dense mesh), or from the vacuum, to the lowest site found in a cell. Any electrons go to or from the middle of that method's gap. A real contact sets another Fermi level, and each eV higher adds the charge × 1 eV, so a negative energy needn't mean that the metal dissolves. A charge is the whole cell's, and needn't be the guest's oxidation state. Its images are corrected by Kumagai and Oba's scheme. Charges from 0 to +4 were tried. A learned potential relaxed over 100 starts in a cell, in its voids and its bonds, and at each charge r²SCAN relaxed the lowest few and some others. In cell 1 r²SCAN also started from low sites found there for Ti, Fe and Pd. In cell 2 r²SCAN also started from low sites found there for Sb, Sn and Ge. The guest replaces no atom, so a slow reaction with the film could end lower. A charge has values only if r²SCAN leaves no loose electron, hole or spin in the film in at least half of the cells, though the film's own bonds may take up or give a pair of electrons. A level under 0 or over the gap lies in a band. Two of the film's atoms count as bonded up to 0.33 Å over their covalent radii's sum, unless both are Si, Ge, B or P and they share two or more N, O or C neighbours. A bond is listed as broken or made only if their distance also changes by over 0.5 Å, and a metal's contacts with metals, Si or Ge aren't listed.", "stablest_charge_at_mid-gap": {"r²SCAN": "+2", "r²SCAN+rVV10": "+2", "PBEsol": "+3", "HSE06": "+3", "DD-PBE0": "+3"}, "its_mean_energy_of_solution_eV": {"from_the_free_atom": {"r²SCAN": -4.57, "r²SCAN+rVV10": -5.0, "PBEsol": -5.38, "HSE06": -4.97, "DD-PBE0": -5.51}}, "references'_moments_μB": {"the_free_atom": 5.0}, "mean_charge_levels_over_the_valence_edge_eV": {"r²SCAN": {"+4/+3": 0.82, "+3/+2": 2.03, "+2/+1": 3.35, "+1/0": 3.52}, "r²SCAN+rVV10": {"+4/+3": 0.81, "+3/+2": 2.03, "+2/+1": 3.33, "+1/0": 3.52}, "PBEsol": {"+4/+3": 1.14, "+3/+2": 2.02, "+2/+1": 2.87, "+1/0": 2.93}, "HSE06": {"+4/+3": 1.34, "+3/+2": 2.77, "+2/+1": 4.25, "+1/0": 4.31}, "DD-PBE0": {"+4/+3": 2.06, "+3/+2": 3.78, "+2/0": 5.44}}, "methods_agree_on": {"the_stablest_charge": false, "the_sign_from_its_crystal": false, "the_sign_from_the_free_atom": true}, "by_charge": {"0": {"mean_from_its_crystal_eV": {"r²SCAN": 2.65, "r²SCAN+rVV10": 2.54, "PBEsol": 3.11}, "mean_from_the_free_atom_eV": {"r²SCAN": -2.0, "r²SCAN+rVV10": -2.37, "PBEsol": -2.87, "HSE06": -1.64, "DD-PBE0": -1.61}, "r²SCAN_lowest_sites": {"cell 1": {"from_its_crystal_eV": 3.05, "the_same_in_VASP_6.6.1_eV": 3.04, "film's_bonds_changed": {"broken": {"Al–O": 2}, "made": {"Al–O": 2, "Mg–O": 2}}, "cell's_moment_μB": 3.0, "guest's_Hirshfeld_moment_μB": 2.48, "highest_filled_level": {"over_the_film's_valence_edge_eV": 2.63, "share_on_the_guest": 0.79}}, "cell 2": {"film's_bonds_changed": {"broken": {"Mg–O": 1}, "made": {"Mg–O": 2}}, "neighbours_Å": "O 2.06, O 2.07, O 2.11, O 2.19, Al 2.54", "cell's_moment_μB": 3.0, "guest's_Hirshfeld_moment_μB": 2.57, "highest_filled_level": {"over_the_film's_valence_edge_eV": 2.78, "share_on_the_guest": 0.82}}}}, "+1": {"mean_from_its_crystal_eV": {"r²SCAN": 1.28, "r²SCAN+rVV10": 1.13, "PBEsol": 1.94}, "mean_from_the_free_atom_eV": {"r²SCAN": -3.37, "r²SCAN+rVV10": -3.78, "PBEsol": -4.03, "HSE06": -3.28, "DD-PBE0": -3.42}, "r²SCAN_lowest_sites": {"cell 1": {"from_its_crystal_eV": 1.56, "the_same_in_VASP_6.6.1_eV": 1.58, "charge_correction_in_that_eV": 0.26, "film's_bonds_changed": {"broken": {"Mg–O": 1}, "made": {"Mg–O": 1}}, "guest's_Bader_charge_e": 0.91, "cell's_moment_μB": 4.0, "guest's_Hirshfeld_moment_μB": 3.09, "highest_filled_level": {"over_the_film's_valence_edge_eV": 2.87, "share_on_the_guest": 0.78}}, "cell 2": {"charge_correction_in_that_eV": 0.25, "film's_bonds_changed": "none", "neighbours_Å": "O 2.18, O 2.19, O 2.24, O 2.30", "guest's_Bader_charge_e": 0.96, "cell's_moment_μB": 4.0, "guest's_Hirshfeld_moment_μB": 3.28, "highest_filled_level": {"over_the_film's_valence_edge_eV": 2.88, "share_on_the_guest": 0.84}}}}, "+2": {"mean_from_its_crystal_eV": {"PBEsol": 0.84}, "mean_from_the_free_atom_eV": {"r²SCAN": -4.57, "r²SCAN+rVV10": -5.0, "PBEsol": -5.13, "HSE06": -4.86, "DD-PBE0": -5.31}, "r²SCAN_lowest_sites": {"cell 1": {"from_its_crystal_eV": 0.3, "the_same_in_VASP_6.6.1_eV": 0.36, "charge_correction_in_that_eV": 0.9, "film's_bonds_changed": {"broken": {"Mg–O": 1}}, "guest's_Bader_charge_e": 1.46, "cell's_moment_μB": 3.0, "guest's_Hirshfeld_moment_μB": 2.57, "highest_filled_level": {"over_the_film's_valence_edge_eV": 1.54, "share_on_the_guest": 0.81}}, "cell 2": {"charge_correction_in_that_eV": 0.92, "film's_bonds_changed": {"broken": {"Al–O": 2, "Mg–O": 8}, "made": {"Al–O": 3, "Mg–O": 5}}, "neighbours_Å": "O 2.04, O 2.11, O 2.21, O 2.24, O 2.30", "guest's_Bader_charge_e": 1.49, "cell's_moment_μB": 3.0, "guest's_Hirshfeld_moment_μB": 2.69, "highest_filled_level": {"over_the_film's_valence_edge_eV": 1.45, "share_on_the_guest": 0.85}}}}}, "doubts": ["The cells are too small for a higher charge, which may be stabler."], "run_times": ["relaxations with a learned potential, and not DFT, 20 runs (106 atoms): 6 to 21 s each on one shared H100.", "relaxations at each charge, in r²SCAN at the searches' cutoff, in our DFT code, 2 runs (106 atoms): 232 to 235 s each on one H100.", "relaxations at each charge, in r²SCAN at the searches' cutoff, in our DFT code, 10 runs (106 atoms): 333 to 992 s each on 4 vCPUs (AMD EPYC 9755).", "single points in r²SCAN, then r²SCAN+rVV10, then PBEsol, with the search for lower states, in our DFT code, 12 runs (105 to 106 atoms): 49 to 420 s each on 8 vCPUs (AMD EPYC, AMD EPYC 9755).", "single points in HSE06, then DD-PBE0, with the search for lower states, in our DFT code, 2 runs (105 atoms): 14 to 19 s each on one H200.", "relaxations of the film with the guest taken out, in r²SCAN at the searches' cutoff, in our DFT code, 3 runs (105 atoms): 154 to 412 s each on 4 vCPUs (AMD EPYC 9755).", "single points in r²SCAN, with the search for lower states, in our DFT code, 3 runs (105 atoms): 42 to 142 s each on 8 vCPUs (AMD EPYC 9755).", "single points in HSE06, then DD-PBE0, with the search for lower states, in our DFT code, 10 runs (106 atoms): 28 to 48 s each on one H100.", "the free atom in r²SCAN, in our DFT code (1 atoms): 92 s on 8 vCPUs (AMD EPYC).", "the free atom in r²SCAN+rVV10, in our DFT code (1 atoms): 97 s on 8 vCPUs (AMD EPYC).", "the free atom in PBEsol, in our DFT code (1 atoms): 85 s on 8 vCPUs (AMD EPYC).", "the free atom in HSE06, in our DFT code (1 atoms): 114 s on 8 vCPUs (AMD EPYC).", "the free atom in DD-PBE0, in our DFT code (1 atoms): 324 s on 8 vCPUs (AMD EPYC 9755).", "the guest's own crystal, relaxed in r²SCAN, in our DFT code (1 atoms): 15 s on 8 vCPUs (AMD EPYC).", "the guest's own crystal, relaxed in r²SCAN+rVV10, in our DFT code (1 atoms): 14 s on 8 vCPUs (AMD EPYC).", "the guest's own crystal, relaxed in PBEsol, in our DFT code (1 atoms): 9 s on 8 vCPUs (AMD EPYC)."]}